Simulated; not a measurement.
{"formula": "PrNi2Sb2", "space_group": "P4/nmm", "property": "plasma frequency and Fermi velocity", "method": {"name": "r²SCAN", "program": "Our DFT code and BoltzTraP2 26.3.1", "known_error": "In our tests on 28 metals, its plasma frequencies missed the measured ones by 13% in the median and were mostly too high, most of all in the magnets Fe and FeSn, at 1.7 and 2.6 times the measured."}, "notes": ["BoltzTraP2 interpolated the bands from 660 irreducible k-points. The sums over the Fermi surface are at 300 K, without spin–orbit coupling. The plasma frequency is Drude's, unscreened. All electrons are taken to have one mean free path λ, which isn't calculated. Correlations that make electrons heavier are left out.", "The remaining notes are on the crystal's structure and ground state.", "Pr is calculated as trivalent, with its 4f electrons held in the core, so their moment and levels are left out. Its PAW file is pslibrary's, regenerated with an added f projector that was set by agreement with VASP.", "The ground state's values with spin–orbit coupling are our DFT code's without it, plus the changes that VASP finds in r²SCAN, since our DFT code can't add it with our PAW files that hold 4f electrons in the core."], "caution": "The crystal's structure or ground state is in some doubt; see the notes after the results.", "values": {"plasma_frequency_eV": 3.69, "rms_fermi_velocity_1e5_m_per_s": 5.15, "resistivity_times_mean_free_path_1e-16_ohm_m2": 19.9, "lowest_plasma_frequency_eV": 3.15, "highest_plasma_frequency_eV": 3.93, "resistivity_times_mean_free_path_along_best_axis_1e-16_ohm_m2": 17.2, "resistivity_times_mean_free_path_along_worst_axis_1e-16_ohm_m2": 28.7}, "structure": {"origin_choice": 2, "cell": {"a": 4.47, "c": 9.979}, "sites": [["Pr", "2c", 0.25, 0.25, 0.239], ["Ni", "2a", 0.75, 0.25, 0], ["Ni", "2c", 0.25, 0.25, 0.6222], ["Sb", "2b", 0.75, 0.25, 0.5], ["Sb", "2c", 0.25, 0.25, 0.8745]], "relaxed_in": "r²SCAN", "starting_structure": "a calculated one from the Materials Project"}, "ground_state": {"method": "r²SCAN", "program": "our DFT code", "energy_above_hull_meV_per_atom": 0, "magnetic_order_without_4f_moments": "none"}, "notes_on_the_results": {"notes": ["The plasma frequency is 3.93 eV in the ab plane and 3.15 along c, with a root mean square of 3.69. On their own k-mesh, these sums have 0.39 states per eV and atom at the Fermi level.", "The resistivity times λ is 17.2 × 10⁻¹⁶ Ω m² in the ab plane and 28.7 along c, with a harmonic mean of 19.9.", "The remaining notes are on the crystal's structure and ground state.", "Learned potentials relaxed some other structures of this formula and put them higher, and DFT didn't calculate them, so one may still be lower."]}, "run_times": {"this_property": ["Our DFT code, r²SCAN single point with band energies (10 atoms, 256 k-points, bands at 50 k-points): 15 s on 4 vCPUs (AMD EPYC).", "Our DFT code, r²SCAN single point with band energies, 6 runs (10 atoms, 256 k-points): from 9 s (bands at 115 k-points) to 35 s (bands at 660 k-points) on 16 vCPUs (AMD EPYC), summing to 1.8 min.", "BoltzTraP2, band interpolation and Boltzmann transport, 4 runs (10 atoms): from 3 s (7 bands, 50 irreducible k-points) to 6 s (8 bands, 660 irreducible k-points) on 4 vCPUs (AMD EPYC), summing to 17 s.", "Together these used 31 vCPU-minutes."]}}